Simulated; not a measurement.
{"formula": "Sr5P4", "space_group": "Cmce", "property": "dielectric response", "method": {"name": "r²SCAN perturbation theory for the field, and r²SCAN+rVV10 finite displacements for the vibrations, at 0 K", "program": "dft", "known_error": "In our tests against measurements, in r²SCAN, electronic permittivities of main-group and closed-shell compounds were typically 4% too high (65 crystals), and static ones under 20 were 4% off (85, mostly measured at room temperature)."}, "notes": ["In our tests on crystals that have gaps under 1.5 eV and no Pb or Bi, the electronic permittivity was up to 40% off.", "The indices and the reflectance, at normal incidence, hold well below the gap and above the vibrations, and the polarisability is by Clausius and Mossotti's relation. A single permittivity is a mean over directions, and the single index and the reflectance follow from the mean electronic permittivity. The principal indices are listed lowest first, and the birefringence is their spread.", "Tensors have x along a and y in the plane of a and b, and a Born tensor is that of the atom at its site's listed position, with a row for each direction of the field. An element's sites are numbered in the structure's order.", "The listed frequencies are harmonic, at Γ and transverse, with each degenerate set given once. Stability away from Γ wasn't calculated."], "caution": "Some of these results are doubtful; see the notes after them.", "structure": {"cell": {"a": 15.729, "b": 7.918, "c": 7.963}, "sites": [["Sr", "4a", 0, 0, 0], ["Sr", "16g", 0.147, 0.1686, 0.3365], ["P", "8d", 0.1963, 0, 0], ["P", "8f", 0, 0.103, 0.6025]], "relaxed_in": "r²SCAN+rVV10", "starting_structure": "a guess, made by putting other elements into another crystal's structure, and relaxing or resizing it with learned potentials"}, "values": {"static_permittivity": 17.2, "electronic_permittivity": 7.36, "ionic_permittivity": 9.86, "refractive_index": 2.71, "principal_refractive_indices": [2.697, 2.717, 2.726], "birefringence": 0.028, "reflectance_below_the_gap": 0.213, "electronic_polarisability_Å3_per_formula_unit": 40.2, "static_permittivity_tensor": [[16.0, 0, 0], [0, 16.0, 0], [0, 0, 19.6]], "electronic_permittivity_tensor": [[7.38, 0, 0], [0, 7.27, 0], [0, 0, 7.43]], "born_charges_e": [{"site": "Sr1", "mean": 2.5, "tensor": [[2.79, 0, 0], [0, 2.39, 0.36], [0, -0.34, 2.32]]}, {"site": "Sr2", "mean": 2.19, "tensor": [[2.2, -0.04, 0.01], [-0.18, 2.16, -0.04], [0.14, -0.06, 2.22]]}, {"site": "P1", "mean": -3.29, "tensor": [[-3.46, 0, 0], [0, -3.19, -0.39], [0, 0.17, -3.23]]}, {"site": "P2", "mean": -2.34, "tensor": [[-2.33, 0, 0], [0, -2.32, 0.09], [0, 0.08, -2.36]]}], "infrared_active_frequencies_cm-1": [53, 67, 72, 92, 103, 111, 112, 130, 130, 134, 137, 138, 141, 180, 186, 189, 204, 221, 223, 231, 249], "permittivity_that_each_adds": [1.29, 0.47, 0.0, 0.21, 0.0, 0.01, 0.01, 0.44, 0.86, 0.03, 0.51, 0.0, 0.27, 2.28, 0.82, 0.53, 0.67, 0.16, 0.94, 0.36, 0.01], "other_optical_frequencies_cm-1": [59, 79, 96, 96, 98, 99, 100, 118, 118, 119, 133, 135, 137, 154, 157, 163, 168, 178, 180, 188, 189, 201, 218, 224, 229, 231, 243, 259, 374, 376], "highest_polar_longitudinal_frequency_cm-1": 280}, "ground_state": {"method": "r²SCAN+rVV10", "program": "dft", "energy_above_hull_meV_per_atom": 0, "magnetic_order": "none"}, "notes_on_the_results": {"notes": ["The least direct gap is only 1.38 eV in r²SCAN+rVV10, whose gaps are usually too narrow, so the electronic permittivity and the figures that grow with it may be too large. In our tests r²SCAN's ε∞ was 7% above measurement in GaAs, but 29% in Cu₂O, whose band edge has d states.", "Of the 9.86 that the ions add to the mean permittivity, 2.28 comes from the vibration at 180 cm⁻¹ (kinetic energy 76% P and 24% Sr), 1.29 from that at 53 cm⁻¹ (83% Sr and 17% P) and 0.94 from that at 223 cm⁻¹ (81% P and 19% Sr). The polar vibrations' mean frequency, weighted by what each adds and taken over inverse squares, is 107 cm⁻¹.", "The lowest optical vibration's kinetic energy is 83% Sr and 17% P, and the highest one's 100% P.", "The structure's symmetry forbids piezoelectricity.", "The remaining notes are on the crystal's structure and ground state.", "At its size, the gap in r²SCAN+rVV10 is typically 20 to 40% too narrow, by our tests, and can be under half the real one."]}, "run_times": {"this_property": ["r²SCAN+rVV10 finite-difference Γ-point phonons with their ground state (18 atoms, 48 k-points): 2.3 min on 16 vCPUs (Intel Xeon).", "r²SCAN DFPT permittivity and Born charges with their ground state (18 atoms, 48 k-points, further k-points of its own for the field's response): 50 s on 16 vCPUs (AMD EPYC).", "Together these used 51 vCPU-minutes."]}}